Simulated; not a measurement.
{"formula": "GaAlN2", "space_group": "I-42d", "property": "point defect", "of": {"defect": "N on Ga's site"}, "method": {"name": "DD-RSH-CAM supercell at one k-point, with the atoms held where r²SCAN left them after a search in PBEsol, and corrected for its size", "program": "VASP 6.6.1, with our DFT code for the band gap and the permittivities, and pydefect 0.10.1 for the correction", "known_error": "This sort of defect wasn't checked systematically, but donors' levels deeper than 0.1 eV were 0.4 eV from measured ones on average, and anion vacancies' 0.2 eV."}, "notes": ["Only the nearest neighbours are listed, so longer bonds may be left out.", "The remaining notes are on the crystal's structure and ground state.", "The gap in r²SCAN is typically 20 to 30% too narrow, by our tests."], "caution": "Some of these results are doubtful; see the notes after them.", "values": {"host_band_gap_eV": 4.87, "stable_charges": null, "transition_levels": [{"charges": "+2/+1", "above_valence_band_eV": 1.51, "below_conduction_band_eV": 3.36}, {"charges": "+1/0", "above_valence_band_eV": 2.64, "below_conduction_band_eV": 2.23}, {"charges": "0/-1", "above_valence_band_eV": 2.89, "below_conduction_band_eV": 1.98}, {"charges": "-1/-3", "above_valence_band_eV": null, "below_conduction_band_eV": null}]}, "structure": {"cell": {"a": 4.432, "c": 8.871}, "sites": [["Ga", "4a", 0, 0, 0], ["Al", "4b", 0, 0, 0.5], ["N", "8d", 0.2626, 0.25, 0.125]], "relaxed_in": "r²SCAN", "starting_structure": "a calculated one from the Alexandria database"}, "ground_state": {"method": "r²SCAN", "program": "our DFT code", "energy_above_hull_meV_per_atom": 14, "magnetic_order": "none"}, "notes_on_the_results": {"notes": ["Charges from +2 to −4 were calculated, in a supercell of 80 atoms whose images lie 9.9 Å apart. There, at one mean-value k-point, away from Γ, VASP relaxed 24 defect structures with PBEsol, and then, with r²SCAN, the best at each charge that the defect held. A relaxation stops, often at its first step in the second functional, once it is predicted to gain under 4 meV more in the first or 8 meV in the second, and that gain is counted. One that runs out of steps may have up to 50 meV left. The size correction (after Kumagai and Oba) uses a static permittivity of 8.9.", "VASP then ran DD-RSH-CAM on six of the defect's structures and on the perfect cell, with the atoms held. Those are the states that were stable in r²SCAN or might become so, and the hybrid hasn't tested any other charge. The valence-band top is the perfect cell's highest level, moved by r²SCAN's step from its k-point to the true top, and the gap of 4.9 eV is DD-RSH-CAM's by our DFT code. DD-RSH-CAM's share of exact exchange falls from 100% at short range to 21% at long range, which is the inverse of the crystal's electronic permittivity, and is half way between at 0.3 Å.", "At a charge of −2 it was run only without spin, between two states that have spin. So a lower state there may have been missed, and the level that skips it isn't settled.", "As the Fermi level rises through the gap, the defect's charge seems to go from +2 to +1, then 0, then −1, then −3. (+2/+1) lies 1.51 eV above the valence-band top and 3.36 eV below the conduction-band bottom. (+1/0) lies 2.64 eV above the valence-band top and 2.23 eV below the conduction-band bottom. (0/−1) lies 2.89 eV above the valence-band top and 1.98 eV below the conduction-band bottom. (−1/−3) isn't settled, and came out 4.39 eV above the valence-band top and 0.48 eV below the conduction-band bottom. It takes more than one electron at once (negative U), and there the charge −2 lies 0.30 eV higher.", "Counting from the valence-band top, the study from r²SCAN's energies, in HSE06's gap of 4.2 eV, has (+2/+1) at 0.99 eV; (+1/0) at 2.18 eV; (0/−1) at 2.44 eV; (−1/−3) at 3.91 eV. That puts (+2/+1) 3.24 eV, (+1/0) 2.05 eV, (0/−1) 1.79 eV and (−1/−3) 0.32 eV below HSE06's conduction-band bottom.", "At a charge of +2, it has 4 N at 1.56 Å, where Ga had 4 N at 1.95 Å. At a charge of +1, with one unpaired electron and 84% of the atoms' spin on two N, it has 3 N at 1.50 Å, where Ga had 4 N at 1.95 Å (of which 1 N is now 2.42 Å away), and lies 0.3 Å off the site. At a charge of 0, it has 3 N at 1.55 Å, where Ga had 4 N at 1.95 Å (of which 1 N is now 3.02 Å away), and lies 0.9 Å off the site. At a charge of −1, with one unpaired electron and 70% of the atoms' spin on one N, it has 2 N at 1.49 Å, where Ga had 4 N at 1.95 Å (of which 2 N are now 2.44 to 3.07 Å away), and lies 1.0 Å off the site. At a charge of −3, with one unpaired electron and 67% of the atoms' spin on one N, it has 1 N at 1.44 Å, where Ga had 4 N at 1.95 Å (of which 3 N are now 2.56 to 3.14 Å away), and lies 1.5 Å off the site.", "At a charge of −2, DD-RSH-CAM leaves a force of 1.0 eV/Å, net of any in the perfect cell, on an atom of a localised state that misses being stable by 0.30 eV, so that state might gain up to some tenths of an eV by relaxing.", "The remaining notes are on the crystal's structure and ground state.", "Another structure of this formula, one from the Materials Project in space group P3m1, lies 6 meV per atom below the crystal."]}, "run_times": {"this_property": ["Our DFT code, r²SCAN DFPT permittivity and Born charges with their ground state (8 atoms, 5×5×5 k-mesh, further k-points of its own for the field's response): 15 s on 4 vCPUs (AMD EPYC).", "Our DFT code, RPA@r²SCAN dielectric matrix at one q-point with its ground state (8 atoms, 9 k-points, 782 empty bands, 150 eV screening cutoff): 11 s on 4 vCPUs (AMD EPYC).", "Our DFT code, DD-RSH-CAM single point (8 atoms, 75 k-points): 11 s on 16 vCPUs (AMD EPYC).", "Our DFT code, DD-RSH-CAM's screened stand-in single point with band energies (8 atoms, 75 k-points, bands at 1 k-point): 15 s on 16 vCPUs (AMD EPYC).", "Our DFT code, r²SCAN single point (8 atoms, 5×5×5 k-mesh): 5 s on 4 vCPUs (AMD EPYC).", "Our DFT code, HSE06 single point with band energies (8 atoms, 75 k-points, bands at 1 k-point): 14 s on 16 vCPUs (AMD EPYC).", "Our DFT code, r²SCAN single point with band energies (8 atoms, 245 k-points, bands at 4 k-points): 5 s on 4 vCPUs (AMD EPYC).", "Our DFT code, r²SCAN DFPT Γ-point phonons, permittivity and Born charges with their ground state (8 atoms, 5×5×5 k-mesh, further k-points of its own for the field's response): 22 s on 4 vCPUs (AMD EPYC).", "pydefect, finite-size charge corrections, 31 runs: 2 to 6 s each on 4 vCPUs, summing to 76 s.", "Its runs, timed or not, include those on the perfect crystal, and the semilocal search for the defect's structures."]}}